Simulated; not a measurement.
{"formula": "TaNb6Sb", "space_group": "Amm2", "property": "electric field gradients and quadrupole couplings", "method": {"name": "r²SCAN", "program": "dft", "known_error": "In our tests on 74 crystals, 83 quadrupole couplings of various elements lay typically 10% from the measured ones, and within 25% four times in five, though small ones can be far off."}, "notes": ["The gradients are for atoms at rest. Vzz is the tensor's principal value of largest size. A coupling is the size of eQVzz/h, for the isotope's tabulated quadrupole moment Q (Stone, IAEA, INDC(NDS)-0833, 2021). A site's number counts its element's sites in the structure's order.", "Spin–orbit coupling is left out, which can move the gradients at and beside Ta and Sb. In our tests it moved some heavy elements' by next to nothing, and Bi's in Bi₂Se₃ by over half."], "caution": "The crystal's structure or ground state is in some doubt; see the notes after the results.", "values": {"sites": {"Ta": {"Vzz_1e21_V_per_m2": -13.8, "asymmetry": 0.49, "isotope": "181Ta", "quadrupole_coupling_size_MHz": 1058, "highest_NQR_line_MHz": 221}, "Nb1": {"Vzz_1e21_V_per_m2": -5.47, "asymmetry": 0.45, "isotope": "93Nb", "quadrupole_coupling_size_MHz": 42.3, "highest_NQR_line_MHz": 6.94}, "Nb2": {"Vzz_1e21_V_per_m2": 13.4, "asymmetry": 0.15, "isotope": "93Nb", "quadrupole_coupling_size_MHz": 103, "highest_NQR_line_MHz": 17.2}, "Nb3": {"Vzz_1e21_V_per_m2": -4.07, "asymmetry": 0.5, "isotope": "93Nb", "quadrupole_coupling_size_MHz": 31.5, "highest_NQR_line_MHz": 5.14}, "Nb4": {"Vzz_1e21_V_per_m2": 7.27, "asymmetry": 0.3, "isotope": "93Nb", "quadrupole_coupling_size_MHz": 56.3, "highest_NQR_line_MHz": 9.31}, "Sb": {"Vzz_1e21_V_per_m2": -6.78, "asymmetry": 0.27, "Vzz_axis": "along c", "isotope": "121Sb", "quadrupole_coupling_size_MHz": 89.0, "highest_NQR_line_MHz": 26.3}}}, "structure": {"cell": {"a": 4.714, "b": 6.622, "c": 9.382}, "sites": [["Ta", "2a", 0, 0, 0], ["Nb", "2a", 0, 0, 0.4847], ["Nb", "2b", 0.5, 0, 0.744], ["Nb", "4d", 0, 0.2302, 0.7424], ["Nb", "4e", 0.5, 0.2502, 0.9937], ["Sb", "2b", 0.5, 0, 0.2438]], "relaxed_in": "r²SCAN", "starting_structure": "a calculated one from the Alexandria database"}, "ground_state": {"method": "r²SCAN", "program": "dft", "energy_above_hull_meV_per_atom": 76, "magnetic_order": "none"}, "notes_on_the_results": {"notes": ["By Löwdin's projections, Sb's p orbital along the axis of Vzz holds 1.19 electrons, and the two across it 1.15 each on average. These counts move charge from anions to cations, so they compare only between sites with like neighbours, and to about 0.03 electron. In our tests an imbalance of under 0.2 electron followed the gradient poorly.", "At Ta, Nb1, Nb2, Nb3 and Nb4, a coarser mesh of k-points may change the gradient by up to a quarter, or by 0.04 × 10²¹ V/m² where it is small.", "The remaining notes are on the crystal's structure and ground state.", "The crystal lies 76 meV per atom above another structure of this formula, one built by analogy with a form of TaNb₆Sn, in space group Pm-3."]}, "run_times": {"this_property": ["r²SCAN single point with electric field gradients, 2 runs (8 atoms): 28 s (1,344 k-points) and 50 s (2,744 k-points) on 16 vCPUs (Intel Xeon).", "r²SCAN single point (8 atoms, 648 k-points): 75 s on 4 vCPUs (Intel Xeon).", "Together these used 26 vCPU-minutes."]}}